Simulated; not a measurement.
{"formula": "C12H14CaN2O8", "space_group": "C2/m", "property": "orbital make-up of the electronic states", "method": {"name": "r²SCAN+rVV10, with Löwdin's projections of the states", "program": "our DFT code", "known_error": "In our tests on 61 crystals, our DFT code and VASP agreed within 0.05 eV on a centre and 1 point on a share nine times in ten, but another choice of orbitals often changes a share by 10 to 60% of itself, and typically moves a centre by 0.1 eV, or by 0.3 for an early metal's d and 0.7 for a metal's p."}, "notes": ["Our DFT code projects the states on free atoms' orbitals, made orthogonal by Löwdin's method, and our own script averages over energy, so counts and shares are approximate.", "A shell's centre is the mean energy of the middle 80% of its filled states, over all its element's atoms, and its marks are the means around their 10% and 90% points. Its count includes its share of the bonds, so a formally empty shell has one too.", "What a shell has below the lowest energy that is counted, as in the 2s bands of N, O and F, is left out, so its count can be short.", "Energies are from the valence-band top, and states are counted down to −12 eV. A shell may have gaps between its marks, so its centre is a mean and needn't be a level. Weight in a distant band can pull a mark far out, and the centre too.", "The shares of the highest filled and the lowest empty state are means over any states that are degenerate with them. Those within 0.3 eV can differ, since a flatter band nearby can outweigh that state.", "The rest of the states lies in shells that aren't named, such as most elements' outer s, or in no orbital, as between the atoms. Most metals' empty p shells aren't projected on, so their neighbours' counts and shares take in part of that weight.", "The empty d shell of Ca is projected on for the shares, and not for the counts.", "The d shell of Ca is wide enough to take in part of the neighbours' states, so its weight in the filled states can be too high.", "The remaining notes are on the crystal's structure and ground state.", "The gap in r²SCAN+rVV10 is typically 20 to 30% too narrow, by our tests."], "values": {"filled_shells": {"C 2p": {"electrons_per_atom": 2.5, "centre_eV": -5.19, "lower_mark_eV": -9.4, "upper_mark_eV": -1.3}, "O 2p": {"electrons_per_atom": 4.8, "centre_eV": -3.42, "lower_mark_eV": -7.4, "upper_mark_eV": -1.0}, "N 2p": {"electrons_per_atom": 3.7, "centre_eV": -5.29, "lower_mark_eV": -9.7, "upper_mark_eV": -0.7}, "H 1s": {"electrons_per_atom": 0.6, "centre_eV": -6.16, "lower_mark_eV": -9.5, "upper_mark_eV": -3.3}}, "shares_within_0.3_eV_of_the_valence_band_top_percent": {"C 2p": 53, "N 2p": 29, "O 2p": 14, "H 1s": 2, "the rest": 2}, "shares_within_0.3_eV_of_the_conduction_band_bottom_percent": {"C 2p": 76, "O 2p": 11, "N 2p": 8, "H 1s": 1, "the rest": 4}, "shares_of_the_highest_filled_state_percent": {"C 2p": 50, "N 2p": 27, "O 2p": 19, "H 1s": 1, "the rest": 2}, "shares_of_the_lowest_empty_state_percent": {"C 2p": 77, "O 2p": 10, "N 2p": 8, "H 1s": 1, "the rest": 4}}, "structure": {"cell": {"a": 6.513, "b": 25.688, "c": 8.645, "beta": 105.22}, "sites": [["Ca", "4g", 0, 0.2043, 0], ["C", "4i", 0.1556, 0, 0.2659], ["C", "4i", 0.289, 0, 0.5977], ["C", "8j", 0.172, 0.312, 0.3678], ["C", "8j", 0.1885, 0.047, 0.3481], ["C", "8j", 0.187, 0.2017, 0.7421], ["C", "8j", 0.1926, 0.4051, 0.3851], ["C", "8j", 0.244, 0.4529, 0.4844], ["O", "8j", 0.0193, 0.1763, 0.7334], ["O", "8j", 0.1085, 0.4081, 0.238], ["O", "8j", 0.2533, 0.1332, 0.0335], ["O", "8j", 0.2522, 0.2619, 0.1586], ["N", "8j", 0.231, 0.3589, 0.4588], ["H", "4i", 0.107, 0, 0.1361], ["H", "4i", 0.3443, 0, 0.727], ["H", "8j", 0.0084, 0.3142, 0.2932], ["H", "8j", 0.1223, 0.3792, 0.885], ["H", "8j", 0.1634, 0.0829, 0.2798], ["H", "8j", 0.1769, 0.2799, 0.4512], ["H", "8j", 0.1664, 0.1449, 0.4299], ["H", "8j", 0.231, 0.3821, 0.0655]], "relaxed_in": "r²SCAN+rVV10", "starting_structure": "a measured one from the Crystallography Open Database"}, "ground_state": {"method": "r²SCAN+rVV10", "program": "our DFT code", "energy_above_hull_meV_per_atom": 130, "magnetic_order": "none"}, "run_times": {"this_property": ["Our DFT code, r²SCAN+rVV10 single point with density of states, 2 runs (74 atoms, 48 k-points, 567-point k-mesh for the density of states): 3.0 to 3.8 min each on 16 vCPUs (AMD EPYC).", "Of these, the runs added for the analysis of the shells (methods run: r²SCAN+rVV10) used 48 vCPU-minutes.", "Of these, the runs added for the analysis of the band edges (methods run: r²SCAN+rVV10) used 60 vCPU-minutes.", "A calculation may also rest on runs that weren't added for it."]}}